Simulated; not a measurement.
{"formula": "Mg2Ga2Se2S3", "space_group": "P-3m1", "property": "lattice thermal conductivity", "of": {"temperature_K": 600}, "method": {"name": "the phonons' Boltzmann equation with three-phonon, four-phonon and isotope scattering, and wave-like tunnelling between branches, on forces from r²SCAN+rVV10", "program": "The DFT code, phono3py 4.13 and FourPhonon 1.3, with our own scripts for the force constants", "known_error": "In our test of r²SCAN+rVV10 near 300 K on 14 crystals of layers or chains, and none of molecules, it was typically a factor of 1.4 from the measured value, and mostly too high."}, "notes": ["The crystal is taken as perfectly ordered, and any mixing of its elements on one kind of site, as in a solid solution, would usually lower the conductivity, and greatly if their masses differ widely.", "The conductivity is a mean over directions, for the perfect lattice as it is at 0 K, whether or not that survives to this temperature.", "The force constants were fitted to the forces in 100 randomly displaced supercells, with Born charges found by perturbation theory with r²SCAN.", "The strongest bonds set the cubic forces' share, which says little of a loosely held atom.", "The carriers' medians are weighted by the heat that each mode carries, and that of the free path needn't be the product of the other two. These medians follow whichever modes still carry the heat, so more scattering can raise them.", "Branches are counted from the lowest at each wavevector.", "The phonons' mesh has 867 wavevectors, and a listed mode's share of the heat is that of all its equivalent wavevectors together. The modes nearest Γ also stand for the longer waves that the mesh misses, so their shares, and those of the lowest frequencies, depend on the mesh.", "Tunnelling between branches is in the conductivity, and is left out of the shares of the heat and of the medians.", "An element's sites are numbered in the order in which the structure lists them.", "Wavevectors q are in the reciprocal axes of the conventional cell.", "The remaining notes are on the crystal's structure and ground state.", "The gap in r²SCAN+rVV10 is typically 20 to 30% too narrow, by our tests."], "caution": "Some of these results are doubtful; see the notes after them.", "structure": {"cell": {"a": 3.777, "c": 15.534}, "sites": [["Mg", "2d", "1/3", "2/3", 0.0964], ["Ga", "2d", "1/3", "2/3", 0.6789], ["Se", "2d", "1/3", "2/3", 0.3934], ["S", "1a", 0, 0, 0], ["S", "2d", "1/3", "2/3", 0.8193]], "relaxed_in": "r²SCAN+rVV10", "starting_structure": "a calculated one, made by putting other elements into a structure from the Materials Project or the Crystallography Open Database and relaxing it with the learned potential PET-OMat"}, "values": {"conductivity_W_per_m_K": 3.6, "conductivity_by_axis_W_per_m_K": {"a": 5.1, "b": 5.1, "c": null}, "isotopically_pure_conductivity_W_per_m_K": 3.7, "conductivity_in_100_nm_grains_W_per_m_K": 2.8, "frequency_below_which_heat_is_carried_in_100_nm_grains_cm-1": {"50%": 75, "90%": 148}, "percent_of_heat_by_the_lowest_three_branches_in_100_nm_grains": 44, "lattice_thermal_diffusivity_mm2_per_s": 1.9, "isochoric_heat_capacity_MJ_per_m3_K": 1.9, "heat_carriers": {"median_free_path_nm": 20, "median_speed_km_per_s": 2.5, "median_lifetime_ps": 8.5, "percent_of_heat_capacity_that_carries_half_the_heat": 1.9}, "frequency_below_which_heat_is_carried_cm-1": {"50%": 65, "90%": 132}, "percent_of_heat_by_frequency_cm-1": {"0 to 20": 5, "20 to 40": 21, "40 to 60": 16, "60 to 80": 23, "80 to 100": 17, "100 to 120": 6, "120 to 140": 3, "140 to 160": 2, "160 to 180": 1, "180 to 200": 1, "over 200": 4}, "percent_of_heat_by_branch": {"1": 12, "2": 19, "3": 18, "4": 16, "5": 7, "6": 8, "7 to 27": 21}, "modes_that_carry_the_most_heat": [{"branch": 3, "at": "q = (1/17, 0, 0)", "equivalent_wavevectors": 6, "frequency_cm-1": 32, "speed_km_per_s": 5.2, "lifetime_ps": 24, "percent_of_heat": 4.5}, {"branch": 4, "at": "q = (0, 1/17, 1/3)", "equivalent_wavevectors": 6, "frequency_cm-1": 35, "speed_km_per_s": 4.3, "lifetime_ps": 18, "percent_of_heat": 2.6}, {"branch": 2, "at": "q = (1/17, 0, 0)", "equivalent_wavevectors": 6, "frequency_cm-1": 18, "speed_km_per_s": 3.0, "lifetime_ps": 40, "percent_of_heat": 2.5}, {"branch": 1, "at": "q = (1/17, 0, 0)", "equivalent_wavevectors": 6, "frequency_cm-1": 13, "speed_km_per_s": 2.5, "lifetime_ps": 47, "percent_of_heat": 2.2}, {"branch": 4, "at": "q = (1/17, 1/17, 1/3)", "equivalent_wavevectors": 12, "frequency_cm-1": 53, "speed_km_per_s": 3.3, "lifetime_ps": 19, "percent_of_heat": 2.1}, {"branch": 4, "at": "q = (1/17, 1/17, 0)", "equivalent_wavevectors": 6, "frequency_cm-1": 54, "speed_km_per_s": 4.4, "lifetime_ps": 18, "percent_of_heat": 2.0}, {"branch": 3, "at": "q = (1/17, 0, 1/3)", "equivalent_wavevectors": 6, "frequency_cm-1": 35, "speed_km_per_s": 4.2, "lifetime_ps": 19, "percent_of_heat": 1.8}, {"branch": 2, "at": "q = (0, 1/17, 1/3)", "equivalent_wavevectors": 6, "frequency_cm-1": 24, "speed_km_per_s": 2.6, "lifetime_ps": 28, "percent_of_heat": 1.6}], "heat_capacity_weighted_anharmonic_linewidth_percent_of_frequency": 4.2, "cubic_forces_at_classical_thermal_displacements_percent_of_harmonic": 26, "four_phonon_percent_of_heat_carrying_phonons_scattering": 14, "tunnelling_percent_of_conductivity": 7}, "ground_state": {"method": "r²SCAN+rVV10", "program": "dft", "energy_above_hull_meV_per_atom": 2, "magnetic_order": "none"}, "notes_on_the_results": {"notes": ["The lowest value by direction isn't settled, since much of it is tunnelling between modes, which this method overestimates across weakly bound layers or chains. So only the highest counts as a value.", "The conductivity would be 17% higher without four-phonon scattering, and 3% lower in the relaxation-time approximation.", "Our own correction for the longest sound waves, which phono3py's mesh samples poorly, gives 7% of the conductivity.", "The grains' walls are taken to scatter every phonon. The conductivity in grains includes 0.24 W/(m K) of tunnelling, which was calculated again with the walls' scattering added to the modes' widths.", "Tunnelling isn't calculated again for the mean values without four-phonon scattering and with one isotope of each element, but is held at 0.24 W/(m K).", "By the fitted force constants, the lowest optical mode at Γ is 34 cm⁻¹, moving the atoms mostly perpendicular to c, with 50% of its kinetic energy on Se and 47% on Ga; and the lowest mode of the waves that double the cell, at A, is 16 cm⁻¹, moving the atoms mostly perpendicular to c, with 32% of its kinetic energy on Se, 29% on Ga, 25% on S (17% on S2) and 13% on Mg. Under 40 cm⁻¹ the fit can be off by tens of cm⁻¹, and can hide a weak instability. A mode can be low because its atoms are heavy, so these shares needn't show which atom is held most loosely.", "At 600 K its phonons are strongly damped. Heat then also shifts their frequencies, which is left out, and can change the value by a third or more.", "A separate calculation of its harmonic spectrum, by frozen waves, found no imaginary mode at its own wavevectors."]}, "run_times": {"this_property": ["Drawing of randomly displaced supercells: 1 s on 4 vCPUs (Intel Xeon).", "r²SCAN+rVV10 single point, 86 runs: from 9 s (36 atoms, 10 k-points) to 30 s (45 atoms, 24 k-points) on 16 vCPUs, summing to 16 min.", "r²SCAN+rVV10 single point, 18 runs (27 atoms): from 17 s to 27 s (both of those: 9 k-points) on 4 vCPUs (AMD EPYC), summing to 6.5 min.", "r²SCAN DFPT permittivity and Born charges with their ground state (9 atoms, 98 k-points, 363-point k-mesh for the density and further k-points of its own for the field's response): 1.9 min on 4 vCPUs (Intel Xeon 6975P-C).", "phono3py and FourPhonon, phonon Boltzmann transport with three-phonon scattering and randomly sampled four-phonon processes, after a fit of force constants to given forces (9 atoms, 867 three-phonon q-points): 2.5 min on 16 vCPUs (Intel Xeon).", "Together these used 5.6 vCPU-hours."]}}